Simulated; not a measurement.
{"formula": "ScRuRhSi2", "space_group": "I-4m2", "property": "relaxed structure and formation energy", "method": {"name": "r²SCAN", "program": "dft", "known_error": "On alloys and other crystals with few anions or none in our tests, it missed measured formation enthalpies by 0.05 eV per atom and volumes by 1.5% on average. Its competing phases and elements may have used any of our builds. Put on one zero, their energies agreed within 0.13 meV per atom in nine of ten, but about one magnetic run in fifty ended in another state."}, "notes": ["A learned potential took the relaxation's first steps, and DFT finished it. No distortion of lower symmetry was looked for, except any that an order of spins or orbitals brings, so the crystal may be unstable against one.", "The hull is built from a list of measured and predicted phases of these elements, in the same method. Most of those were relaxed by a learned potential and then loosely by DFT, which in a few left the potential's cell as it was.", "In our tests the cohesive energies of 22 transition metals missed by 0.4 eV per atom on average, and a compound carries its elements' errors in proportion.", "The states at the Fermi level are averaged over about 0.1 eV.", "The formation energy is relative to hcp Sc (ferromagnetic in r²SCAN, unlike the real metal; the moments lower that metal by about 40 meV per Sc atom), hcp Ru, fcc Rh and diamond Si.", "Our list of phases has no other structure of this formula, so none was compared."], "values": {"formation_energy_eV_per_atom": -0.992, "energy_above_hull_meV_per_atom": 0, "cohesive_energy_eV_per_atom": 6.01, "band_gap_eV": 0.0, "states_at_fermi_level_per_eV_per_atom": 0.33, "unenhanced_sommerfeld_coefficient_mJ_per_K2_per_mol_of_atoms": 0.78, "density_g_per_cm3": 6.53, "volume_Å3_per_atom": 15.53, "magnetic_order": "none", "dimensions_of_bonding": 3, "is_polar": false, "nearest_neighbours_Å": {"Rh–Si": 2.35, "Ru–Si": 2.35, "Sc–Si": 3.09}, "neighbours": {"Sc": "8 Si at 3.09 Å, 4 Ru at 3.12 Å and 4 Rh at 3.12 Å", "Ru": "4 Si at 2.35 Å, 4 Rh at 2.86 Å and 4 Sc at 3.12 Å [distorted cuboctahedron]", "Rh": "4 Si at 2.35 Å, 4 Ru at 2.86 Å and 4 Sc at 3.12 Å [distorted cuboctahedron]", "Si": "2 Ru at 2.35 Å, 2 Rh at 2.35 Å, 1 Si at 2.37 Å and 4 Sc at 3.09 Å"}, "lowest_mixture_of_other_formulas": [{"formula": "Sc2Ru3Si4", "space_group": "C2/c", "share_of_atoms": 0.318, "formation_energy_eV_per_atom": -0.931}, {"formula": "ScRh2Si2", "space_group": "I4/mmm", "share_of_atoms": 0.294, "formation_energy_eV_per_atom": -1.088, "structure_is_by_analogy": true}, {"formula": "Sc4Rh7Si6", "space_group": "Im-3m", "share_of_atoms": 0.2, "formation_energy_eV_per_atom": -1.115, "structure_is_by_analogy": true}, {"formula": "ScRu4Si3", "space_group": "I4_1/amd", "share_of_atoms": 0.188, "formation_energy_eV_per_atom": -0.778, "structure_is_from": "our own calculations"}], "energy_above_that_mixture_meV_per_atom": -7}, "structure": {"cell": {"a": 4.041, "c": 9.508}, "sites": [["Sc", "2a", 0, 0, 0], ["Ru", "2c", 0, 0.5, 0.25], ["Rh", "2d", 0, 0.5, 0.75], ["Si", "4e", 0, 0, 0.3753]], "relaxed_in": "r²SCAN", "before_relaxation": {"source": "a calculated one from the Alexandria database", "space_group": "I-4m2", "cell": {"a": 4.067, "c": 9.549}, "sites": [["Sc", "2a", 0, 0, 0], ["Ru", "2c", 0, 0.5, 0.25], ["Rh", "2d", 0, 0.5, 0.75], ["Si", "4e", 0, 0, 0.3758]]}}, "notes_on_the_results": {"notes": ["No lower state came from starting with parallel or opposed spins."]}, "run_times": {"relaxation_and_ground_state": ["The learned potential PET-MAD, first guess at the structure, which DFT may not use (5 atoms): 14 s on 4 vCPUs (AMD EPYC).", "r²SCAN single point, 11 runs: from 6 s (5 atoms, 432 k-points, light settings) to 18 s (10 atoms, 216 k-points, spin-polarised, light settings) on 4 vCPUs (AMD EPYC), summing to 99 s.", "r²SCAN single point (10 atoms, 256 k-points, spin-polarised, light settings): 11 s on 16 vCPUs (AMD EPYC).", "r²SCAN relaxation (5 atoms, 512 k-points, 6 steps): 14 s on 4 vCPUs (AMD EPYC).", "r²SCAN single point with band energies (5 atoms, 576 k-points, bands at 284 k-points): 18 s on 4 vCPUs (AMD EPYC).", "Together these used 13 vCPU-minutes."]}}